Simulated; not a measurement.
{"formula": "Rh3Si4", "space_group": "Pnma", "property": "vacancy", "of": {"defect": "Rh vacancy", "site": ["Rh", "4c", 0.1763, 0.25, 0.0051], "charge": 0}, "method": {"name": "r²SCAN supercell, relaxed in a fixed cell", "program": "dft", "known_error": "In 25 pure metals the vacancy's energy was 0.3 eV from the measured one on average and up to 1.1 eV off; no alloy or metallic compound was checked, and of magnetic compounds only two oxides, whose O vacancies were 0.3 and 0.9 eV too high."}, "notes": ["It is in a supercell of 112 atoms that repeats every 9.3 Å.", "In the compound the chemical potential of Rh is at most its element's, and wherever it is lower, the vacancy costs less by as much.", "An element's sites are numbered in the order in which the structure lists them."], "structure": {"cell": {"a": 18.81, "b": 3.622, "c": 5.828}, "sites": [["Rh", "4c", 0.0322, 0.25, 0.1884], ["Rh", "4c", 0.1763, 0.25, 0.0051], ["Rh", "4c", 0.3256, 0.25, 0.1147], ["Si", "4c", 0.1431, 0.25, 0.3881], ["Si", "4c", 0.2683, 0.25, 0.7231], ["Si", "4c", 0.4098, 0.25, 0.4296], ["Si", "4c", 0.4507, 0.25, 0.9806]], "relaxed_in": "r²SCAN", "starting_structure": "a calculated one from the Materials Project"}, "values": {"formation_energy_with_its_atom_put_in_its_element_eV": 3.45, "the_same_with_no_atom_moved_eV": 3.91, "element_as": "fcc Rh (space group Fm-3m)", "change_of_net_moment_muB": 0.0}, "ground_state": {"method": "r²SCAN", "program": "dft", "energy_above_hull_meV_per_atom": 0, "magnetic_order": "none"}, "notes_on_the_results": {"notes": ["Of the sites that DFT relaxed, the cheapest is Rh2.", "Relaxing moves the nearest atoms: 6 Si by 0.05 to 0.31 Å inwards.", "A learned potential (PET-OMat) gave DFT its first guesses, and found no other low minimum by pushing the atoms around this vacancy. From the undistorted crystal, DFT reached the same energy. Also relaxed: Rh3, 0.20 eV higher (its largest move is Si's 0.21 Å); Rh1, 0.26 eV higher (its largest move is Si's 0.30 Å). That comparison is only on the relaxation's coarser k-points."]}, "run_times": {"this_property": ["Choice of a supercell: 2 s on 16 vCPUs (AMD EPYC).", "The learned potential PET-OMat, relaxations of a supercell with a vacancy (111 atoms, 3 defect positions): 91 s on 16 vCPUs (AMD EPYC).", "r²SCAN relaxation in a fixed cell, 5 runs (16 k-points): from 1.7 min (112 atoms, 4 steps) to 3.0 min (111 atoms, 7 steps) on 16 vCPUs (Intel Xeon), summing to 12 min.", "r²SCAN single point, 12 runs (111 atoms): from 73 s (16 k-points, spin-polarised) to 8.6 min (96 k-points) on 16 vCPUs, summing to 35 min.", "r²SCAN single point, 2 runs (28 atoms): 15 s (64 k-points) and 2.1 min (384 k-points) on 4 vCPUs (Intel Xeon).", "Together these used 13 vCPU-hours.", "Its runs, timed or not, include those on the perfect crystal, but not any shared ones behind its element's energy."]}}